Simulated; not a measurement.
{"formula": "C16H22O10Pb2", "space_group": "P-1", "property": "effective masses", "method": {"name": "r²SCAN+rVV10 without spin–orbit coupling or phonons, as the bare bands' conductivity masses, averaged over each edge's carriers at 300 K", "program": "The DFT code and BoltzTraP2 26.3.1"}, "notes": ["A carrier's mass is the harmonic mean over directions.", "The distance to the next band is the least at one k-point, among the states within 0.1 eV of the edge.", "A density-of-states mass gives the effective density of states at 300 K, and can lie under the conductivity mass where a band isn't parabolic.", "Spin–orbit coupling on its heavy atoms can change the masses markedly.", "Values are capped at 50 mₑ. A heavier mass is only rough, and the interpolation's noise can make it far too light.", "Coordinates of k are in the reciprocal axes of the conventional cell.", "The remaining notes are on the crystal's structure and ground state.", "The gap in r²SCAN+rVV10 is typically 20 to 30% too narrow, by our tests.", "With spin–orbit coupling a gap in r²SCAN+rVV10 is usually too narrow, so it needn't be nearer the real one than the gap without."], "caution": "Some of these results are doubtful; see the notes after them.", "values": {"electron_mass_mₑ": 2.6, "electron_masses_by_direction_mₑ": {"at 10° from [110]": 1.8, "at 10° from [1−1−1]": 2.4, "at 15° from [1−11]": 5.7}, "electron_density_of_states_mass_mₑ": 4.0, "effective_density_of_conduction_states_at_300_K_per_cm3": 2e+20, "conduction_bottom_at": "near k = (0.11, 0.4, 0.25)", "distance_to_the_next_conduction_band_eV": 0.05, "hole_mass_mₑ": "over 50", "hole_masses_by_direction_mₑ": {"at 8° from [1−11]": "over 50", "at 28° from a": "over 50", "at 22° from [111]": "over 50"}, "hole_density_of_states_mass_mₑ": 23, "effective_density_of_valence_states_at_300_K_per_cm3": 2.8e+21, "valence_top_at": "near k = (−0.39, 0.17, 0.25)", "distance_to_the_next_valence_band_eV": 1.04}, "structure": {"cell": {"a": 7.42, "b": 7.448, "c": 10.014, "alpha": 93.65, "beta": 100.36, "gamma": 115.95}, "sites": [["Pb", "2i", 0.2078, 0.3639, 0.0552], ["H", "2i", 0.0616, 0.9761, 0.4152], ["H", "2i", 0.0385, 0.1666, 0.3295], ["H", "2i", 0.1273, 0.6185, 0.3261], ["H", "2i", 0.1315, 0.6677, 0.5024], ["H", "2i", 0.272, 0.1492, 0.3519], ["H", "2i", 0.2509, 0.471, 0.6415], ["H", "2i", 0.2815, 0.837, 0.7267], ["H", "2i", 0.3198, 0.845, 0.4273], ["H", "2i", 0.3254, 0.985, 0.8844], ["H", "2i", 0.3646, 0.2689, 0.7561], ["H", "2i", 0.467, 0.0431, 0.1633], ["C", "2i", 0.019, 0.9215, 0.1971], ["C", "2i", 0.1053, 0.0615, 0.3321], ["C", "2i", 0.2281, 0.6839, 0.4292], ["C", "2i", 0.3127, 0.6985, 0.903], ["C", "2i", 0.36, 0.4848, 0.5787], ["C", "2i", 0.3654, 0.5868, 0.4663], ["C", "2i", 0.3691, 0.8811, 0.8335], ["C", "2i", 0.492, 0.3984, 0.6122], ["O", "2i", 0.1216, 0.9471, 0.1073], ["O", "2i", 0.1274, 0.5936, 0.9101], ["O", "2i", 0.165, 0.222, 0.8247], ["O", "2i", 0.4492, 0.6488, 0.9563], ["O", "2i", 0.4904, 0.2986, 0.7219]], "relaxed_in": "r²SCAN+rVV10", "starting_structure": "a measured one from the Crystallography Open Database"}, "ground_state": {"method": "r²SCAN+rVV10", "program": "dft", "energy_above_hull_meV_per_atom": 100, "magnetic_order": "none"}, "notes_on_the_results": {"notes": ["Holes, whose edge lies at a point near k = (−0.39, 0.17, 0.25): 130 mₑ at 8° from [1−11], 310 at 28° from a and 550 at 22° from [111], with a harmonic mean of 240. Their density-of-states mass, with all bands and valleys, is 23.3 mₑ. At the edge's own wavevector, the next band lies 1.04 eV lower. Among the states within 0.1 eV of the edge, that vertical distance is no smaller.", "HSE06 puts the conduction bottom at zone-boundary point k = (0, 0.5, 0), so the electrons' masses may differ from these.", "HSE06 puts the valence top at Γ, so the holes' masses may differ from these."], "on_the_method": {"known_error": "We have no test on bands as narrow as its holes', whose masses depend strongly on the functional, and whose real carriers often hop as small polarons."}}, "run_times": {"this_property": ["r²SCAN+rVV10 single point with band energies, 6 runs (50 atoms, 18 k-points): from 6 s (bands at 2 k-points) to 67 s (bands at 265 k-points) on 16 vCPUs, summing to 2.6 min.", "BoltzTraP2, band interpolation and Boltzmann transport (50 atoms, 5 bands, 574 irreducible k-points): 6 s on 4 vCPUs (AMD EPYC).", "Together these used 41 vCPU-minutes."]}}